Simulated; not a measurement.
{"material": "amorphous SiO₂/largely crystalline HfO₂ with an oxide layer of 75% Mg and 25% Sr", "family": "dipole layers between amorphous silica and largely crystalline hafnia", "design": {"dopant": "Sr", "codopant": "Mg", "share": 75}, "added_cations_1e14_per_cm2": {"Mg": 5.44, "Sr": 1.81}, "method": "Learned potentials made this structure. NEP89 quenched the two films, and PET-MAD relaxed them, and then, with every mass set to 25 u, melted the middle of the stack at 5000 K, held it at 3200 K for 4.5 ps, cooled it to 1400 K in 9 ps and then to 100 K, and relaxed it. r²SCAN at 500 eV (PAW, Γ point, dipole correction) then relaxed it for up to 12 steps, towards 0.12 eV/Å. Atoms tagged 0 stayed where the potentials put them, and those tagged 2 moved as one body. The undoped stacks' and crystalline oxides' values were calculated beforehand in the DFT code, with the same PAW files. A threshold shift is the vacuum step of a blank, which is the same stack with a layer of HfO₂, less this stack's.", "check_against_measurements": "This method missed its check: for six elements, differences between mean shifts were 0.32 V off, where 0.25 was allowed and predicting no change gives 0.44. That supports a large change's direction, and not its size. The other quantities are unchecked. Measured with Sr alone, in other stacks: the most negative of five caps of unknown dose (Kirsch et al., Applied Physics Letters, 2008), whose shifts were 0.25 to 0.6 V in size (Sivasubramani et al., VLSI Symposium 2007).", "limits": "There is no silicon channel, gate metal or fixed charge, and the layer was put at the interface by hand. The potentials have no explicit long-range electrostatics. PET-MAD's energies favour large dipoles more than r²SCAN's do, so it probably exaggerates differences between layers. The slab's free faces can set its gap. The melt's height is fixed by an assumed volume for each oxide, which the added thickness mostly repeats.", "note": "This is one small glass. Its step scatters from glass to glass by 0.6 to 1.2 V, depending on the layer, so only the mean of many is a prediction. A state's shares are as the DFT code divides it among the atoms, and another division would give other shares.", "zero_of_the_shifts": "The blank only adds HfO₂ to HfO₂, which should shift nothing, yet its vacuum step lies 0.26 ± 0.05 V from that of the stack with no layer, for an unknown cause. So the zero of these shifts is unsure by about that much, and those from the blank were mostly more negative than the measured ones.", "threshold_shift_of_all_cells_V": {"mean": -0.595, "standard_error": 0.08, "cells": 128, "mean_from_the_stack_with_no_layer": -0.33}, "r2SCAN": {"vacuum_step_hafnia_less_silica_eV": -1.65, "slab_gap_eV": 3.928, "highest_filled_state_shares": {"O": 0.95, "Si": 0.03, "Hf": 0.0, "Mg": 0.02, "Sr": 0.0}, "lowest_empty_state_shares": {"O": 0.45, "Si": 0.0, "Hf": 0.55, "Mg": 0.0, "Sr": 0.0}, "threshold_shift_V": -0.04, "largest_force_left_eV_per_angstrom": 0.108, "dopants": {"Mg": {"effective_coordination_number": 4.17, "oxygen_bond_angstrom": 2.019, "share_of_its_oxygens_on_Si": 0.45, "share_of_its_oxygens_on_Hf": 0.59}, "Sr": {"effective_coordination_number": 3.99, "oxygen_bond_angstrom": 2.502, "share_of_its_oxygens_on_Si": 0.25, "share_of_its_oxygens_on_Hf": 0.88}}, "Si_O_Si_bridges": 43, "oxygens_on_one_Si": 11, "O_O_bonds": 0}, "structure_from_the_learned_potentials": {"cell_angstrom": [10.5, 10.5, 28.0], "elements": "O O O O O O O O O Si O O Si Si O Si Si Si O O O O O O O Si O O O O O Si O O O O O O O O O O Si Si Si O Si O O O Si O O O Si Si O O Si Si Si O Si O Si Si O O Si O Si Si O Hf O O O O O O O Hf Hf O O O Hf Hf O Hf O O O Hf Hf O Hf O O O Hf O O O O O O Hf O O O O Hf O O Hf O Hf Hf O O O O Hf O Hf O O O O O Hf O Hf Hf O Hf Hf O Hf O Hf O O O Mg O O Sr O Mg O Sr Mg O O Mg O Mg Mg", "tags": "1001000100101011101011011101100011011110001100100000001011101111101100002221211212211121211222111111121212112122211111221221121112222212212221221111111111111111", "positions_angstrom": [[2.048, 2.128, 10.192], [7.977, 2.748, 6.73], [0.426, 9.484, 7.312], [0.419, 8.933, 11.638], [2.584, 2.646, 5.602], [4.185, 0.449, 6.064], [9.515, 9.741, 5.126], [1.771, 5.625, 9.87], [2.039, 4.202, 7.629], [7.746, 1.691, 7.926], [7.967, 8.86, 14.119], [6.371, 1.012, 7.469], [2.062, 0.793, 9.287], [0.568, 9.525, 5.686], [6.54, 2.625, 11.856], [5.273, 4.917, 9.465], [1.528, 5.333, 11.496], [9.56, 9.828, 8.1], [5.089, 8.588, 10.421], [1.297, 8.131, 5.188], [8.581, 6.095, 9.993], [3.173, 10.158, 9.586], [8.597, 4.931, 5.488], [7.289, 8.042, 11.697], [7.413, 2.227, 9.42], [0.765, 2.569, 11.125], [0.085, 3.268, 6.1], [7.752, 4.873, 12.783], [5.05, 7.214, 12.753], [8.351, 9.051, 7.345], [9.152, 0.88, 7.93], [5.559, 10.349, 6.722], [5.682, 6.028, 10.594], [0.098, 6.012, 11.833], [2.138, 6.81, 7.364], [0.586, 0.206, 9.595], [9.317, 9.266, 9.679], [5.453, 0.718, 10.102], [1.508, 3.767, 11.992], [9.245, 4.48, 8.072], [2.243, 1.184, 7.755], [7.773, 6.522, 7.44], [5.782, 7.463, 11.315], [4.172, 5.883, 13.143], [9.147, 3.828, 6.564], [1.614, 5.299, 5.306], [6.066, 2.216, 10.341], [8.038, 7.598, 5.103], [1.598, 0.23, 5.353], [6.657, 4.666, 8.699], [1.607, 3.85, 6.11], [4.051, 5.562, 8.622], [10.165, 6.702, 6.468], [6.602, 9.758, 5.582], [4.769, 10.396, 13.633], [1.216, 6.734, 6.029], [8.709, 10.302, 11.972], [5.014, 4.544, 12.88], [4.761, 9.856, 9.49], [2.69, 1.112, 6.185], [6.509, 3.86, 12.954], [2.786, 5.971, 12.324], [7.516, 9.379, 12.632], [3.97, 6.078, 14.768], [10.186, 10.197, 10.93], [8.066, 5.465, 8.62], [4.965, 3.394, 9.977], [6.192, 10.285, 12.804], [8.619, 6.443, 6.067], [5.19, 9.317, 7.954], [2.451, 5.576, 8.377], [8.099, 9.102, 5.733], [5.614, 3.906, 21.08], [4.144, 7.407, 22.467], [2.849, 2.16, 22.842], [1.555, 6.118, 19.13], [5.291, 9.157, 22.893], [1.612, 1.941, 19.331], [4.025, 9.328, 18.769], [8.144, 3.908, 20.89], [9.34, 5.993, 18.421], [6.731, 5.657, 21.371], [1.48, 2.16, 21.367], [0.5, 0.101, 17.677], [5.426, 3.42, 16.944], [9.919, 3.21, 10.619], [1.481, 9.159, 21.365], [7.193, 9.84, 15.853], [0.042, 2.157, 22.894], [2.444, 0.238, 18.673], [4.691, 7.035, 17.158], [2.85, 9.162, 22.84], [2.848, 5.663, 22.841], [4.144, 0.407, 22.47], [8.313, 4.11, 18.757], [10.294, 7.941, 16.39], [0.301, 7.53, 18.33], [6.73, 2.584, 19.204], [2.269, 7.858, 17.142], [8.061, 0.988, 14.908], [3.833, 7.941, 15.607], [2.894, 7.409, 20.883], [6.681, 9.124, 19.298], [5.289, 5.656, 22.892], [9.51, 2.505, 18.857], [8.099, 5.66, 22.846], [4.114, 1.66, 18.498], [3.977, 1.801, 16.211], [0.364, 3.909, 21.081], [1.54, 8.956, 19.328], [0.365, 7.409, 21.08], [0.043, 9.158, 22.893], [9.395, 7.408, 22.473], [5.186, 9.332, 14.958], [6.834, 5.604, 19.224], [4.883, 3.473, 18.944], [2.882, 3.431, 16.313], [1.031, 9.498, 15.95], [4.143, 3.906, 22.471], [8.145, 0.408, 20.888], [5.867, 0.773, 16.676], [8.101, 2.16, 22.847], [8.146, 7.407, 20.888], [7.152, 2.418, 16.078], [7.436, 8.016, 16.738], [6.732, 2.159, 21.372], [9.324, 8.758, 18.952], [3.541, 9.969, 12.766], [3.881, 5.105, 18.532], [2.894, 0.409, 20.884], [5.616, 0.409, 21.08], [9.397, 0.407, 22.471], [0.366, 0.408, 21.076], [1.48, 5.66, 21.367], [3.41, 7.356, 18.743], [5.291, 2.157, 22.897], [6.732, 9.158, 21.37], [9.419, 0.477, 18.842], [5.618, 7.407, 21.079], [9.394, 3.908, 22.474], [8.1, 9.161, 22.845], [7.679, 7.535, 18.691], [2.892, 3.909, 20.886], [0.042, 5.659, 22.895], [0.269, 1.124, 11.897], [1.716, 9.518, 13.006], [4.522, 1.325, 14.364], [8.274, 3.887, 16.778], [1.292, 3.875, 18.113], [2.775, 0.208, 16.581], [9.08, 4.749, 11.362], [6.613, 3.314, 14.471], [8.608, 6.639, 15.053], [9.77, 7.491, 10.723], [0.434, 10.415, 14.384], [2.189, 8.456, 14.637], [5.547, 0.123, 18.675], [8.166, 0.333, 17.407], [4.205, 4.994, 16.496], [9.501, 0.818, 13.546]]}, "structure_after_r2SCAN": {"cell_angstrom": [10.5, 10.5, 28.0], "elements": "O O O O O O O O O Si O O Si Si O Si Si Si O O O O O O O Si O O O O O Si O O O O O O O O O O Si Si Si O Si O O O Si O O O Si Si O O Si Si Si O Si O Si Si O O Si O Si Si O Hf O O O O O O O Hf Hf O O O Hf Hf O Hf O O O Hf Hf O Hf O O O Hf O O O O O O Hf O O O O Hf O O Hf O Hf Hf O O O O Hf O Hf O O O O O Hf O Hf Hf O Hf Hf O Hf O Hf O O O Mg O O Sr O Mg O Sr Mg O O Mg O Mg Mg", "tags": "1001000100101011101011011101100011011110001100100000001011101111101100002221211212211121211222111111121212112122211111221221121112222212212221221111111111111111", "positions_angstrom": [[2.11, 2.046, 10.235], [7.977, 2.748, 6.73], [0.426, 9.484, 7.312], [0.571, 8.837, 11.528], [2.584, 2.646, 5.602], [4.185, 0.449, 6.064], [9.515, 9.741, 5.126], [1.739, 5.598, 9.861], [2.039, 4.202, 7.629], [7.746, 1.691, 7.926], [8.08, 8.534, 13.998], [6.371, 1.012, 7.469], [2.076, 0.753, 9.275], [0.568, 9.525, 5.686], [6.532, 2.5, 11.822], [5.259, 4.868, 9.443], [1.538, 5.246, 11.485], [9.56, 9.828, 8.1], [5.026, 8.517, 10.42], [1.297, 8.131, 5.188], [8.636, 6.076, 9.971], [3.153, 10.089, 9.569], [8.597, 4.931, 5.488], [7.285, 7.912, 11.579], [7.408, 2.209, 9.418], [0.8, 2.475, 11.131], [0.085, 3.268, 6.1], [7.772, 4.797, 12.63], [5.048, 7.108, 12.735], [8.351, 9.051, 7.345], [9.152, 0.88, 7.93], [5.559, 10.349, 6.722], [5.65, 5.956, 10.581], [0.111, 5.926, 11.849], [2.138, 6.81, 7.364], [0.582, 0.208, 9.569], [9.373, 9.201, 9.653], [5.44, 0.654, 10.084], [1.513, 3.689, 12.008], [9.245, 4.48, 8.072], [2.243, 1.184, 7.755], [7.773, 6.522, 7.44], [5.757, 7.388, 11.285], [4.201, 5.741, 13.082], [9.147, 3.828, 6.564], [1.614, 5.299, 5.306], [6.046, 2.15, 10.309], [8.038, 7.598, 5.103], [1.598, 0.23, 5.353], [6.657, 4.666, 8.699], [1.607, 3.85, 6.11], [4.051, 5.562, 8.622], [10.165, 6.702, 6.468], [6.602, 9.758, 5.582], [4.956, 10.206, 13.668], [1.216, 6.734, 6.029], [8.818, 10.098, 11.955], [5.046, 4.422, 12.753], [4.743, 9.797, 9.488], [2.69, 1.112, 6.185], [6.546, 3.774, 12.855], [2.816, 5.874, 12.268], [7.612, 9.168, 12.567], [4.019, 5.793, 14.707], [10.259, 10.104, 10.904], [8.066, 5.465, 8.62], [4.958, 3.334, 9.922], [6.3, 10.08, 12.746], [8.619, 6.443, 6.067], [5.19, 9.317, 7.954], [2.451, 5.576, 8.377], [8.099, 9.102, 5.733], [5.802, 3.322, 20.954], [4.333, 6.823, 22.342], [3.037, 1.576, 22.717], [1.702, 5.556, 18.989], [5.479, 8.572, 22.767], [1.761, 1.374, 19.212], [4.207, 8.812, 18.622], [8.332, 3.324, 20.764], [9.489, 5.404, 18.235], [6.919, 5.072, 21.245], [1.668, 1.575, 21.242], [0.696, -0.485, 17.606], [5.5, 2.98, 16.875], [9.986, 3.123, 10.558], [1.669, 8.574, 21.24], [7.346, 9.406, 15.8], [0.23, 1.572, 22.768], [2.607, -0.335, 18.569], [4.832, 6.574, 17.054], [3.038, 8.577, 22.714], [3.036, 5.078, 22.716], [4.332, -0.178, 22.344], [8.429, 3.49, 18.606], [10.432, 7.421, 16.204], [0.446, 6.947, 18.149], [6.852, 2.015, 19.105], [2.385, 7.354, 17.016], [8.117, 0.624, 14.799], [3.958, 7.643, 15.6], [3.082, 6.824, 20.757], [6.862, 8.553, 19.172], [5.477, 5.072, 22.767], [9.655, 1.916, 18.773], [8.287, 5.075, 22.721], [4.242, 1.173, 18.42], [4.077, 1.354, 16.257], [0.552, 3.325, 20.955], [1.738, 8.353, 19.21], [0.553, 6.825, 20.954], [0.231, 8.574, 22.767], [9.583, 6.824, 22.347], [5.309, 9.035, 14.887], [6.984, 5.008, 19.095], [5.017, 3.013, 18.884], [2.966, 2.962, 16.288], [1.119, 9.014, 15.821], [4.331, 3.322, 22.345], [8.333, -0.176, 20.763], [6.071, 0.316, 16.69], [8.289, 1.576, 22.722], [8.334, 6.823, 20.763], [7.092, 2.038, 15.791], [7.567, 7.507, 16.579], [6.92, 1.574, 21.247], [9.499, 8.145, 18.823], [3.629, 9.995, 12.877], [4.066, 4.668, 18.494], [3.082, -0.176, 20.758], [5.804, -0.176, 20.955], [9.585, -0.177, 22.346], [0.554, -0.176, 20.951], [1.668, 5.076, 21.241], [3.537, 6.831, 18.638], [5.479, 1.573, 22.772], [6.92, 8.574, 21.244], [9.599, -0.109, 18.757], [5.806, 6.823, 20.954], [9.582, 3.323, 22.349], [8.288, 8.576, 22.72], [7.829, 6.968, 18.506], [3.08, 3.324, 20.761], [0.23, 5.074, 22.77], [0.293, 1.036, 11.9], [1.879, 9.275, 12.943], [4.972, 1.134, 14.477], [8.392, 3.198, 16.664], [1.313, 3.314, 18.02], [2.954, -0.33, 16.458], [9.119, 4.661, 11.254], [6.739, 3.302, 14.378], [8.717, 6.262, 14.722], [9.926, 7.402, 10.629], [0.518, 10.041, 14.326], [2.366, 8.109, 14.506], [5.73, -0.379, 18.615], [8.445, -0.329, 17.283], [4.303, 4.593, 16.407], [9.628, 0.555, 13.541]]}, "run_times": ["melt and quench of 2 cells with the learned potential PET-MAD, 64 runs (160 atoms): 2,382 to 5,599 s each on 4 vCPUs (AMD EPYC, Intel Xeon).", "r²SCAN relaxation, 128 runs (160 atoms): 110 to 929 s each on 16 vCPUs (AMD EPYC, Intel Xeon).", "HSE06 single point, 4 runs (160 atoms): 426 to 671 s each on 16 vCPUs (AMD EPYC)."]}